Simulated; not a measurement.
{"formula": "C6H18Cl4N2Pd", "space_group": "P-1", "property": "effective masses", "method": {"name": "r²SCAN+rVV10 without spin–orbit coupling or phonons, as the bare bands' conductivity masses, averaged over each edge's carriers at 300 K", "program": "The DFT code and BoltzTraP2 26.3.1", "known_error": "We have no test on crystals of molecules or on the edges of a gap that may lie between d levels, whose masses depend strongly on the functional, and whose real carriers often hop as small polarons."}, "notes": ["A carrier's mass is the harmonic mean over directions.", "The distance to the next band is the least at one k-point, among the states within 0.1 eV of the edge.", "Values are capped at 50 mₑ. A heavier mass is only rough, and the interpolation's noise can make it far too light.", "Coordinates of k are in the reciprocal axes of the conventional cell."], "caution": "Some of these results are doubtful; see the notes after them.", "structure": {"cell": {"a": 7.028, "b": 8.045, "c": 11.647, "alpha": 69.62, "beta": 86.24, "gamma": 89.11}, "sites": [["N", "2i", 0.0161, 0.5512, 0.8102], ["N", "2i", 0.4818, 0.8682, 0.1676], ["H", "2i", 0.0619, 0.415, 0.1229], ["H", "2i", 0.0424, 0.5627, 0.1943], ["H", "2i", 0.1026, 0.8072, 0.7038], ["H", "2i", 0.1191, 0.557, 0.3784], ["H", "2i", 0.1301, 0.2513, 0.3196], ["H", "2i", 0.1527, 0.5211, 0.8371], ["H", "2i", 0.1381, 0.7691, 0.5081], ["H", "2i", 0.1587, 0.3658, 0.505], ["H", "2i", 0.2252, 0.5721, 0.6115], ["H", "2i", 0.3074, 0.0694, 0.5321], ["H", "2i", 0.3287, 0.2143, 0.694], ["H", "2i", 0.313, 0.9847, 0.3454], ["H", "2i", 0.3392, 0.8953, 0.156], ["H", "2i", 0.4378, 0.0207, 0.8829], ["H", "2i", 0.4844, 0.2332, 0.8645], ["H", "2i", 0.4372, 0.6962, 0.3488], ["H", "2i", 0.4694, 0.9094, 0.7183], ["H", "2i", 0.4908, 0.7987, 0.5352], ["Pd", "1a", 0, 0, 0], ["Pd", "1e", 0.5, 0.5, 0], ["C", "2i", 0.017, 0.7035, 0.6913], ["C", "2i", 0.0472, 0.4556, 0.4576], ["C", "2i", 0.0949, 0.6489, 0.585], ["C", "2i", 0.4641, 0.069, 0.5271], ["C", "2i", 0.4801, 0.1835, 0.7005], ["C", "2i", 0.4679, 0.9664, 0.3454], ["Cl", "2i", 0.0213, 0.8529, 0.2104], ["Cl", "2i", 0.2208, 0.8055, 0.9596], ["Cl", "2i", 0.2699, 0.2807, 0.0335], ["Cl", "2i", 0.4922, 0.4514, 0.2101]], "relaxed_in": "r²SCAN+rVV10", "starting_structure": "a measured one from the Crystallography Open Database"}, "values": {"electron_mass_mₑ": 2.3, "electron_masses_by_direction_mₑ": {"at 7° from [1−10]": 1.1, "at 15° from [110]": 2.6, "at 2° from the normal to the ab plane": 22}, "electron_density_of_states_mass_mₑ": 6.8, "effective_density_of_conduction_states_at_300_K_per_cm3": 4.5e+20, "conduction_bottom_at": "zone-boundary point k = (0.5, 0, 0)", "distance_to_the_next_conduction_band_eV": 0.0, "hole_mass_mₑ": 2.0, "hole_masses_by_direction_mₑ": {"at 3° from [1−10]": 0.84, "at 5° from [110]": 3.1, "normal to the ab plane": "over 50"}, "hole_density_of_states_mass_mₑ": 6.1, "effective_density_of_valence_states_at_300_K_per_cm3": 3.8e+20, "valence_top_at": "near k = (0.2, −0.2, 0.3)", "distance_to_the_next_valence_band_eV": 0.14}, "ground_state": {"method": "r²SCAN+rVV10", "program": "dft", "energy_above_hull_meV_per_atom": 46, "magnetic_order": "none"}, "notes_on_the_results": {"notes": ["Holes, whose edge lies at a point near k = (0.2, −0.2, 0.3): 0.84 mₑ at 3° from [1−10], 3.14 at 5° from [110] and 1100 normal to the ab plane, with a harmonic mean of 1.98. Their density-of-states mass, with all bands and valleys, is 6.12 mₑ. At the edge's own wavevector, the next band lies 0.58 eV lower. Among the states within 0.1 eV of the edge, that vertical distance falls to about 0.14 eV.", "The gap of these bands, 1.60 eV, is well under HSE06's with spin–orbit coupling, 2.81, so their edges may be other states than the real ones, or have other shapes.", "The remaining notes are on the crystal's structure and ground state.", "Its volume ends 5% smaller than in the measured structure from which it began. The calculation leaves out thermal and zero-point expansion.", "In our tests on crystals of molecules, so narrow a gap in r²SCAN+rVV10 was typically 25 to 40% narrower than HSE06's."]}, "run_times": {"this_property": ["r²SCAN+rVV10 single point with band energies, 7 runs (62 atoms, 18 k-points): from 11 s (bands at 2 k-points) to 40 s (bands at 320 k-points) on 16 vCPUs, summing to 3.2 min.", "BoltzTraP2, band interpolation and Boltzmann transport (62 atoms, 4 bands, 647 irreducible k-points): 22 s on 4 vCPUs (Intel Xeon).", "Together these used 53 vCPU-minutes."]}}